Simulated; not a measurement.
{"formula": "ZrS2", "space_group": "R-3m", "property": "point defect", "of": {"defect": "Cl on S's site", "site": ["S", "6c", 0, 0, 0.2104]}, "method": {"name": "r²SCAN+rVV10 supercell at one k-point, searched from several starting structures in PBEsol, corrected for its size, and set against HSE06's band edges", "program": "VASP 6.6.1, with our DFT code for the band edges and the permittivity, and pydefect 0.10.1 for the correction"}, "notes": ["Charges from +1 to −1 were calculated, in a supercell of 48 atoms whose images lie 9.7 Å apart. There, at one mean-value k-point, away from Γ, VASP relaxed eleven defect structures with PBEsol, and then, with r²SCAN+rVV10, the best at each charge that the defect held. A relaxation stops, often at its first step in the second functional, once it is predicted to gain under 4 meV more in the first or 8 meV in the second, and that gain is counted. One that runs out of steps may have up to 50 meV left. The size correction (after Kumagai and Oba) uses a static permittivity of 6 to 43 by axis. Of two sites it is on the one that is lowest at a charge of +1, by 0.03 eV in PBEsol. Its other charges were started only there, and on another site its levels may differ.", "Only the nearest neighbours are listed, so longer bonds may be left out.", "The remaining notes are on the crystal's structure and ground state.", "The gap in r²SCAN+rVV10 is typically 20 to 30% too narrow, by our tests."], "caution": "Some of these results are doubtful; see the notes after them.", "values": {"host_band_gap_eV": 1.63, "stable_charges": [1, 0], "transition_levels": [{"charges": "+1/0", "above_valence_band_eV": 1.62, "below_conduction_band_eV": 0.02, "kind": "shallow donor"}], "formation_energy_with_fermi_level_at_valence_band_top_eV": {"+1": -1.26, "0": 0.36}, "formation_energy_with_fermi_level_in_mid_gap_eV": -0.44, "growth_for_these_energies": {"favours_the_defect": "most", "chemical_potentials_from_elements_at_0_K_eV": {"Cl": -1.99, "S": -1.27}, "in_equilibrium_with": ["solid ZrCl₄ from the Materials Project", "solid Zr₅S₈ (structure by analogy)"]}}, "structure": {"cell": {"a": 3.676, "c": 35.553}, "sites": [["Zr", "6c", 0, 0, 0.0824], ["S", "6c", 0, 0, 0.2104], ["S", "6c", 0, 0, 0.3752]], "relaxed_in": "r²SCAN+rVV10", "starting_structure": "a calculated one from the Alexandria database"}, "ground_state": {"method": "r²SCAN+rVV10", "program": "our DFT code", "energy_above_hull_meV_per_atom": 0, "magnetic_order": "none"}, "notes_on_the_results": {"notes": ["Aligned by the mean electrostatic potential, HSE06's valence-band top lies 0.31 eV below r²SCAN+rVV10's, and its conduction-band bottom 0.19 eV above r²SCAN+rVV10's, whose gap is 1.13 eV with the supercell's settings. Unless it is said below, a deep level stays put while those edges move, so its depth changes by that edge's shift.", "The level (+1/0) is shallow: no deeper state of its electron was found by a search that began in PBEsol, and a hydrogen-like model with a calculated band mass of 0.6 free-electron masses binds it by roughly 0.017 eV.", "At a charge of +1, it has 3 Zr at 2.72 Å, where S had 3 Zr at 2.57 Å.", "At a charge of −1 the extra electrons spread widely from each of the search's usual starting structures that settled in PBEsol, whose conduction band lies too low. So four distorted starting structures were relaxed again at a k-point where that band lies 0.16 eV higher. None gave a settled structure with those electrons localised in the gap. A DX centre isn't ruled out.", "Cl₂ is taken as no richer than at 1000 K and 1 bar, and all else is at 0 K. With the Fermi level less than 1.26 eV above the valence-band top its energy is below zero, so it would form until it had pushed the Fermi level back."], "on_the_method": {"known_error": "Twenty donors' levels were 0.15 eV from measured ones on average, but the seven deeper than 0.1 eV were 0.4 off and the worst 1.4; formation energies were 0.5 eV off for Schottky and Frenkel pairs, nearly all in halides, and a like calculation of neutral oxygen vacancies was 0.8 eV off."}}, "run_times": {"this_property": ["Our DFT code, r²SCAN single point, 2 runs (6 atoms): 6 s (100 k-points) and 7 s (338 k-points) on 4 vCPUs (AMD EPYC).", "Our DFT code, r²SCAN single point with band energies, 3 runs (6 atoms, 100 k-points): from 5 s (bands at 8 k-points) to 9 s (bands at 61 k-points) on 4 vCPUs (AMD EPYC), summing to 20 s.", "Our DFT code, HSE06 single point with band energies, 2 runs (6 atoms, 121 k-points): 61 s (bands at 1 k-point) and 64 s (bands at 2 k-points) on 16 vCPUs (Intel Xeon).", "Our DFT code, r²SCAN single point with band energies (6 atoms, 128 k-points, bands at 4 k-points): 9 s on 4 vCPUs (Intel Xeon).", "Our DFT code, r²SCAN DFPT Γ-point phonons, permittivity and Born charges with their ground state (6 atoms, 121 k-points, 392-point k-mesh for the density and further k-points of its own for the field's response): 33 s on 16 vCPUs (Intel Xeon).", "pydefect, finite-size charge corrections, 12 runs: 2 to 4 s each on 4 vCPUs (Intel Xeon), summing to 26 s.", "Its runs, timed or not, include those on the perfect crystal, and any on an element, but not those behind its hull of competing phases."]}}